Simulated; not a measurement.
{"material": "LaCuSn", "space_group": "P6_3/mmc (194)", "method": "Plane-wave PAW DFT in our DFT code, on a perfect, fully ordered crystal, which may really be disordered, or stable only at another pressure or temperature. The main method, r²SCAN, relaxed it at 0 K within its space group, and searched its primitive cell for a lower electronic or magnetic state. Its Fermi surface is in r²SCAN, PBEsol, LAK (the meta-GGA of Lebeda, Aschebrock and Kümmel), HSE06 and r²SCAN with spin–orbit coupling, all from that structure and any moments, with no further search. Spin–orbit coupling is left out unless it's named. The interpolated bands were cut into sheets at a row of energies, for a thermal mean at 295 K, and Chambers's formula was summed over the electrons' semiclassical orbits on them, without magnetic breakdown. Except in any section on phonons, the scattering isn't calculated. Every state is assumed to have either the same mean free path λ or the same relaxation time, whose size then cancels from the weak-field Hall coefficient. In PBEsol the sheets are the program's coarser ones, since the run with the usual ones failed. The Hall tensors for assumed scattering in PBEsol, at 295 K, and any bands' parts of them, come instead from further runs, in which our own code summed the weak-field limit of Chambers's formula over the sheets' triangles, with no orbits. Those sheets were cut at the usual accuracy.", "definitions": "The Hall tensor R is that of E = (R B) × J, and is negative for electrons. Its mean is a third of its trace. The Hall density is 1/|eR|, from that mean, and counts the carriers only for a single round pocket. ρλ is the resistivity times an equal path, and its mean is that of the mean conductivity. The Hall mobility is the size of the mean R over the mean resistivity, so in an anisotropic metal it mixes directions. It's left out where the anisotropy is extreme, or puts it above the mobility for every choice of axes. The ballistic conductance is per area of the named plane. x lies along a, y in the plane of a and b, and z at right angles to both.", "tests": "Our tests, as shares of a Hall tensor's largest component (or of 0.5e-10 m³/C, if that is more), for assumed scattering: in the main method, finer meshes and sheets moved about 4,000 metals' tensors at 0 K by a median 0.3%, about one in 100 by over 10%, and the worst by 56%. Our own sum over the triangles stands in for the orbits where the usual sheets failed, where ρλ differs over tenfold between directions, or where the tensors at 0 and 295 K lie very far apart. In PBEsol, VASP with BoltzTraP2 repeated 131 cells of up to 8 atoms within a median 2.5% for equal paths and 5% for equal times, though a tenth were over about 20% off, and the worst 73%. The finer settings moved the mean transverse magnetoresistance at 100 T nm by a median 0.3% of itself and up to 20%, where it's over 0.001%. HSE06's k-mesh is twice as coarse as the others', and neither it nor the phonons' meshes were tested.", "lab_check": "Our Hall coefficients missed their lab check, which was fixed beforehand for equal paths. In 15 nonmagnetic compounds at room temperature, two of them silicides and none an aluminide, the main method's differed from the measured ones by a median 59%, with one sign wrong, and 5 of 14 elements' signs were wrong too. For equal times the compounds' differed by 57%, with no sign wrong. With the phonons' own scattering they differed by 39%, with no sign wrong, in the 14 that gave a value. Most of the measurements are of films or were read off figures, and three doubtful ones were left out. Other studies of three of our worst misses, which we looked for only afterwards, differ from those used by up to tenfold and lie nearer to ours, so these figures may overstate our errors up to twofold.", "series": ["Crystals in P6_3/mmc with 2 Cu, 2 La and 2 X in the primitive cell: Hall coefficients"], "doubts": ["Some of these results are doubtful; see the notes after them."], "with_the_phonons'_scattering": "Its phonons weren't calculated, so its stability is unchecked too.", "Hall_coefficient_at_295_K_for_assumed_scattering_1e-10_m3_C": {"r²SCAN": {"equal_mean_free_paths": {"field along a": -9.75, "field along c": -2.13, "mean": -7.21}, "equal_relaxation_times": {"field along a": 34.0, "field along c": 31.9, "mean": 33.3}}, "PBEsol": {"equal_mean_free_paths": {"field along a": -5.56, "field along c": -1.52, "mean": -4.21}, "equal_relaxation_times": {"field along a": 14.3, "field along c": 18.1, "mean": 15.6}}, "LAK": {"equal_mean_free_paths": {"field along a": -6.65, "field along c": -2.07, "mean": -5.12}, "equal_relaxation_times": {"field along a": 25.9, "field along c": 29.3, "mean": 27.0}}, "HSE06": {"equal_mean_free_paths": {"field along a": -7.04, "field along c": -2.33, "mean": -5.47}, "equal_relaxation_times": {"field along a": 18.5, "field along c": 25.6, "mean": 20.9}}, "r²SCAN with spin–orbit coupling": {"equal_mean_free_paths": {"field along a": -13.7, "field along c": -3.11, "mean": -10.2}, "equal_relaxation_times": {"field along a": 25.7, "field along c": 26.4, "mean": 25.9}}}, "its_mean_for_equal_paths": {"sign": "All 5 methods with a value have it negative, though they share that assumption.", "range_across_methods_1e-10_m3_C": 5.99, "as_percent_of_their_mean_size": 93.0, "equal_times_give_the_opposite_sign_in": ["r²SCAN", "PBEsol", "LAK", "HSE06", "r²SCAN with spin–orbit coupling"]}, "by_band_in_r²SCAN_for_equal_paths": {"about": "The bands near the Fermi level, upwards in energy, but for those with next to no part. Two that a screw axis sticks together on a face of the zone count as one.", "bands": [{"percent_of_the_conductivity": 4.8, "part_of_the_mean_Hall_coefficient_1e-10_m3_C": 7.96}, {"percent_of_the_conductivity": 38.4, "part_of_the_mean_Hall_coefficient_1e-10_m3_C": 21.9}, {"percent_of_the_conductivity": 56.8, "part_of_the_mean_Hall_coefficient_1e-10_m3_C": -37.0}]}, "magnetoresistance": {"about": "The rise of the resistivity in a field, in % and to no finer than 0.001, for equal paths. It depends only on the field times the path. A mean is over fields and currents along x, y and z. These values have no lab check.", "transverse_mean": {"r²SCAN": {"100 T nm": 2.1, "1000 T nm": 91.0}, "PBEsol": {"100 T nm": 2.9, "1000 T nm": 82.0}, "LAK": {"100 T nm": 2.6, "1000 T nm": 90.0}, "HSE06": {"100 T nm": 2.8, "1000 T nm": 92.0}, "r²SCAN with spin–orbit coupling": {"100 T nm": 1.9, "1000 T nm": 86.0}}, "longitudinal_mean": {"r²SCAN": {"100 T nm": 0.31, "1000 T nm": 7.6}, "PBEsol": {"100 T nm": 0.49, "1000 T nm": 9.1}, "LAK": {"100 T nm": 0.4, "1000 T nm": 8.2}, "HSE06": {"100 T nm": 0.45, "1000 T nm": 9.1}, "r²SCAN with spin–orbit coupling": {"100 T nm": 0.31, "1000 T nm": 7.6}}, "in_r²SCAN_at_100_T_nm": {"field along x": {"current along x": 0.3, "current along y": 1.3, "current along z": 2.9}, "field along y": {"current along x": 1.2, "current along y": 0.32, "current along z": 2.9}, "field along z": {"current along x": 2.0, "current along y": 2.0, "current along z": 0.31}}}, "Fermi_surface": {"r²SCAN": {"rho_lambda_1e-16_ohm_m2": {"along a": 50.9, "along c": 135.0, "mean": 64.3}, "mean_speed_1e5_m_s": 5.33, "ballistic_conductance_1e15_S_m2": {"(0001)": 0.0656, "(10-10)": 0.131, "(11-20)": 0.134, "(10-11)": 0.125}}, "PBEsol": {"rho_lambda_1e-16_ohm_m2": {"along a": 39.1, "along c": 84.7, "mean": 47.7}, "mean_speed_1e5_m_s": 4.98, "ballistic_conductance_1e15_S_m2": {"(0001)": 0.0955, "(10-10)": 0.172, "(11-20)": 0.176, "(10-11)": 0.167}}, "LAK": {"rho_lambda_1e-16_ohm_m2": {"along a": 47.1, "along c": 109.0, "mean": 58.2}, "mean_speed_1e5_m_s": 5.38, "ballistic_conductance_1e15_S_m2": {"(0001)": 0.0768, "(10-10)": 0.143, "(11-20)": 0.146, "(10-11)": 0.137}}, "HSE06": {"rho_lambda_1e-16_ohm_m2": {"along a": 47.3, "along c": 103.0, "mean": 57.7}, "mean_speed_1e5_m_s": 6.45, "ballistic_conductance_1e15_S_m2": {"(0001)": 0.08, "(10-10)": 0.142, "(11-20)": 0.146, "(10-11)": 0.138}}, "r²SCAN with spin–orbit coupling": {"rho_lambda_1e-16_ohm_m2": {"along a": 50.9, "along c": 148.0, "mean": 65.2}, "mean_speed_1e5_m_s": 5.12, "ballistic_conductance_1e15_S_m2": {"(0001)": 0.065, "(10-10)": 0.131, "(11-20)": 0.134, "(10-11)": 0.124}}}, "at_0_K": {"Hall_coefficient_1e-10_m3_C": {"r²SCAN": {"equal_mean_free_paths": {"field along a": -10.6, "field along c": -2.54, "mean": -7.92}, "equal_relaxation_times": {"field along a": 33.0, "field along c": 31.2, "mean": 32.4}}, "PBEsol": {"equal_mean_free_paths": {"field along a": -4.69, "field along c": -1.68, "mean": -3.68}, "equal_relaxation_times": {"field along a": 24.4, "field along c": 17.5, "mean": 22.1}}, "LAK": {"equal_mean_free_paths": {"field along a": -6.42, "field along c": -2.46, "mean": -5.1}, "equal_relaxation_times": {"field along a": 11.5, "field along c": 28.9, "mean": 17.3}}, "HSE06": {"equal_mean_free_paths": {"field along a": -6.74, "field along c": -2.6, "mean": -5.36}, "equal_relaxation_times": {"field along a": 7.83, "field along c": 25.2, "mean": 13.6}}, "r²SCAN with spin–orbit coupling": {"equal_mean_free_paths": {"field along a": -14.7, "field along c": -3.59, "mean": -11.0}, "equal_relaxation_times": {"field along a": 24.1, "field along c": 25.8, "mean": 24.7}}}, "largest_change_of_a_component_with_finer_meshes_and_sheets_in_r²SCAN": {"equal_mean_free_paths": {"1e-10_m3_C": 0.05, "percent_of_the_largest_component": 0.5}, "equal_relaxation_times": {"1e-10_m3_C": 0.027, "percent_of_the_largest_component": 0.1}}}, "copper_calculated_likewise": {"Hall_coefficient_at_295_K_1e-10_m3_C": {"with_the_phonons'_scattering": {"r²SCAN": -0.399, "PBEsol": -0.389, "RPBE": -0.477}, "equal_mean_free_paths": {"r²SCAN": -0.357, "PBEsol": -0.358, "LAK": -0.35, "HSE06": -0.375}, "equal_relaxation_times": {"r²SCAN": -0.452, "PBEsol": -0.453, "LAK": -0.444, "HSE06": -0.472}}, "transverse_magnetoresistance_at_100_T_nm_percent": {"r²SCAN": 0.027, "PBEsol": 0.027, "LAK": 0.027, "HSE06": 0.028}}, "structure_in_r²SCAN": {"conventional_cell": {"lengths_A": [4.557, 4.557, 8.4055], "angles_deg": [90.0, 90.0, 120.0]}, "primitive_vectors_A": [[4.557, 0.0, 0.0], [-2.2785, 3.9464, 0.0], [0.0, 0.0, 8.4055]], "fractional_sites": [["La", 0.0, 0.0, 0.0], ["La", 0.0, 0.0, 0.5], ["Cu", 0.3333, 0.6667, 0.25], ["Cu", 0.6667, 0.3333, 0.75], ["Sn", 0.3333, 0.6667, 0.75], ["Sn", 0.6667, 0.3333, 0.25]]}, "notes_on_the_results": {"doubts": ["The mean Hall coefficient's sign depends on the scattering: r²SCAN's for equal paths is the opposite of that for equal times, and so may be wrong.", "In r²SCAN its bands' parts of the mean Hall coefficient for equal paths nearly cancel, so unequal scattering could change even its sign.", "In r²SCAN its ρλ differs 2.7-fold between directions, so a polycrystal's Hall coefficient can lie far from this mean."]}, "run_times": ["r²SCAN relaxation of the crystal, with a search for lower electronic states, in our DFT code (6 atoms): 98 s on 32 vCPUs (AMD EPYC 9755).", "r²SCAN Fermi sheets at 295 K, with their orbits in a magnetic field, in our DFT code (6 atoms): 83 s on 16 vCPUs (AMD EPYC 9755).", "r²SCAN Fermi sheets at 0 K, with their orbits in a magnetic field, in our DFT code, 2 runs (6 atoms): 19 to 54 s each on 16 vCPUs (Intel Xeon).", "Fermi sheets and their orbits in our DFT code, with no result as it ran out of memory: 257 s on 16 vCPUs (AMD EPYC).", "PBEsol Fermi sheets at 295 K, with their orbits in a magnetic field, in our DFT code (6 atoms): 53 s on 16 vCPUs (Intel Xeon).", "PBEsol Fermi sheets at 0 K, with their orbits in a magnetic field, in our DFT code (6 atoms): 23 s on 16 vCPUs (AMD EPYC).", "LAK Fermi sheets at 295 K, with their orbits in a magnetic field, in our DFT code (6 atoms): 138 s on 16 vCPUs (AMD EPYC).", "LAK Fermi sheets at 0 K, with their orbits in a magnetic field, in our DFT code (6 atoms): 37 s on 16 vCPUs (Intel Xeon).", "HSE06 Fermi sheets at 295 K, with their orbits in a magnetic field, in our DFT code (6 atoms): 191 s on 16 vCPUs (Intel Xeon).", "HSE06 Fermi sheets at 0 K, with their orbits in a magnetic field, in our DFT code (6 atoms): 42 s on 16 vCPUs (AMD EPYC).", "r²SCAN with spin–orbit coupling Fermi sheets at 295 K, with their orbits in a magnetic field, in our DFT code (6 atoms): 95 s on 16 vCPUs (AMD EPYC).", "r²SCAN with spin–orbit coupling Fermi sheets at 0 K, with their orbits in a magnetic field, in our DFT code (6 atoms): 33 s on 16 vCPUs (AMD EPYC).", "PBEsol Fermi sheets at 295 K, for the sum over their triangles, in our DFT code, 2 runs (6 atoms): 36 to 232 s each on 16 vCPUs (Intel Xeon)."]}